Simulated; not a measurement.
{"material": "amorphous Si₀.₈Sc₀.₂O₁.₉ on GaN", "family": "amorphous insulators on GaN and silicon carbide", "design": {"channel": "GaN", "host": "Si", "guest": "Sc", "share": 0.2, "nitrogen": 0}, "what": "one periodic stack of amorphous Si₀.₈Sc₀.₂O₁.₉ and GaN(0001), with two interfaces", "formula": "Ga120Sc8H18N120O85Si32", "method": "Quenched from the melt with the learned potential PET-MAD, and partly relaxed in r²SCAN with the channel's inner planes held. The barriers use this stack's line-up, HSE06 edges for the channel, and dielectric-dependent PBE0 edges for the vibrating glass. The channel is two mirrored halves, whose backs are capped with hydrogen and face each other across a gap.", "check_against_measurements": {"summary": "Barriers for holes were compared with 18 photoemission values from three groups, mostly of simple oxides on GaN. A change of insulator within one group's values was 0.63 eV off, against 1.03 eV for predicting no change, but among the metal oxides alone it was hardly better than predicting no change. Barriers for electrons failed the same check (1.6 eV off, no better than no change), and oxynitrides, the interface's own dipole and the other properties are unchecked.", "properties": {"barrier for holes": {"bar": "missed, with an error in a change of 0.63 eV, where 0.5 was allowed and predicting no change gives 1.03", "least_change_taken_as_resolved": "0.65 eV"}}, "failed": {"barrier for electrons": "an error in a change of 1.63 eV, against a bar of 0.50 and 1.60 for predicting no change"}}, "known_limit": "Against 12 measured cases on GaN and SiC, ten of this method's conduction edges were within about 0.8 eV, as often high as low. MgO's was about 3 eV too low, and that of an oxide of Al and Ti 1.5 eV too high. So a change in the barrier for electrons between insulators was no better than predicting none.", "caveats": ["By our own rule, a cell is partly crystallised if its cations' strongest Bragg peak is over half a perfect crystal's. Glassy ones have 0.15 to 0.4 of it, and some lie between.", "The hybrid's gaps of these glasses can miss those of real films by about 2 eV either way. Silica's is 9.9 eV against a measured 8.9 (Afanas'ev and Stesmans, 2000), and MgO's barriers on GaN are 2.3 eV for holes and 0.1 for electrons, against a measured 1.2 and 2.8 (Supardan and colleagues, 2019)."], "against_photoemission": "This very pair wasn't compared. In the check's SiO₂ on GaN, the barrier for holes is within 0.1 eV of the median of 2 series of measurements (whose values span 1.2 eV). This design may miss by another amount.", "quench_ps": 13.8, "partly_crystallised": false, "strongest_bragg_peak_of_the_cations": 0.184, "barriers_ev": {"electrons": 4.009, "holes": 1.89}, "r2scan_gap_at_one_k_point_ev": 1.137, "largest_force_left_ev_angstrom": 0.081, "structure_from_learned_potential": {"lattice_angstrom": [[9.567, 5.524, 0.0], [-9.567, 5.524, 0.0], [0.0, 0.0, 46.713]], "sites_fractional": [["Ga", 0.9958, 0.4962, 0.6034], ["Ga", 0.1651, 0.8319, 0.5991], ["Ga", 0.9986, 0.0004, 0.5999], ["Ga", 0.1697, 0.3279, 0.5995], ["Ga", 0.3337, 0.6674, 0.5945], ["Ga", 0.3287, 0.1669, 0.5982], ["Ga", 0.4986, 0.5064, 0.6029], ["Ga", 0.6705, 0.8334, 0.5998], ["Ga", 0.5, 0.0005, 0.6001], ["Ga", 0.6597, 0.3335, 0.6059], ["Ga", 0.8323, 0.6685, 0.6023], ["Ga", 0.8278, 0.1635, 0.6022], ["N", 0.1645, 0.6636, 0.5867], ["N", 0.3316, 0.0012, 0.5865], ["N", 0.1628, 0.16, 0.5842], ["N", 0.331, 0.4996, 0.5862], ["N", 0.5023, 0.8332, 0.5862], ["N", 0.496, 0.3364, 0.5889], ["N", 0.6673, 0.6653, 0.5864], ["N", 0.8335, 0.0014, 0.5865], ["N", 0.6629, 0.171, 0.5879], ["N", 0.8274, 0.4966, 0.5889], ["N", 0.9985, 0.8334, 0.5866], ["N", 0.0003, 0.3304, 0.589], ["Ga", 0.1647, 0.6655, 0.5445], ["Ga", 0.3331, 0.0002, 0.5447], ["Ga", 0.1658, 0.1651, 0.5436], ["Ga", 0.3337, 0.4988, 0.5444], ["Ga", 0.5018, 0.8345, 0.5442], ["Ga", 0.5011, 0.3347, 0.5461], ["Ga", 0.6673, 0.6662, 0.5453], ["Ga", 0.8338, 0.0008, 0.5451], ["Ga", 0.6666, 0.1687, 0.546], ["Ga", 0.8315, 0.4991, 0.5467], ["Ga", 0.9987, 0.8332, 0.5451], ["Ga", 0.9996, 0.3329, 0.5462], ["N", 0.0, 0.5, 0.5313], ["N", 0.1667, 0.8333, 0.5313], ["N", 0.0, 0.0, 0.5313], ["N", 0.1667, 0.3333, 0.5313], ["N", 0.3333, 0.6667, 0.5313], ["N", 0.3333, 0.1667, 0.5313], ["N", 0.5, 0.5, 0.5313], ["N", 0.6667, 0.8333, 0.5313], ["N", 0.5, 0.0, 0.5313], ["N", 0.6667, 0.3333, 0.5313], ["N", 0.8333, 0.6667, 0.5313], ["N", 0.8333, 0.1667, 0.5313], ["Ga", 0.0, 0.5, 0.4894], ["Ga", 0.1667, 0.8333, 0.4894], ["Ga", 0.0, 0.0, 0.4894], ["Ga", 0.1667, 0.3333, 0.4894], ["Ga", 0.3333, 0.6667, 0.4894], ["Ga", 0.3333, 0.1667, 0.4894], ["Ga", 0.5, 0.5, 0.4894], ["Ga", 0.6667, 0.8333, 0.4894], ["Ga", 0.5, 0.0, 0.4894], ["Ga", 0.6667, 0.3333, 0.4894], ["Ga", 0.8333, 0.6667, 0.4894], ["Ga", 0.8333, 0.1667, 0.4894], ["N", 0.1667, 0.6667, 0.4757], ["N", 0.3333, 1.0, 0.4757], ["N", 0.1667, 0.1667, 0.4757], ["N", 0.3333, 0.5, 0.4757], ["N", 0.5, 0.8333, 0.4757], ["N", 0.5, 0.3333, 0.4757], ["N", 0.6667, 0.6667, 0.4757], ["N", 0.8333, 1.0, 0.4757], ["N", 0.6667, 0.1667, 0.4757], ["N", 0.8333, 0.5, 0.4757], ["N", 0.0, 0.8333, 0.4757], ["N", 1.0, 0.3333, 0.4757], ["Ga", 0.1667, 0.6667, 0.4338], ["Ga", 0.3333, 1.0, 0.4338], ["Ga", 0.1667, 0.1667, 0.4338], ["Ga", 0.3333, 0.5, 0.4338], ["Ga", 0.5, 0.8333, 0.4338], ["Ga", 0.5, 0.3333, 0.4338], ["Ga", 0.6667, 0.6667, 0.4338], ["Ga", 0.8333, 1.0, 0.4338], ["Ga", 0.6667, 0.1667, 0.4338], ["Ga", 0.8333, 0.5, 0.4338], ["Ga", 0.0, 0.8333, 0.4338], ["Ga", 1.0, 0.3333, 0.4338], ["N", 0.0, 0.5, 0.4201], ["N", 0.1667, 0.8333, 0.4201], ["N", 0.0, 0.0, 0.4201], ["N", 0.1667, 0.3333, 0.4201], ["N", 0.3333, 0.6667, 0.4201], ["N", 0.3333, 0.1667, 0.4201], ["N", 0.5, 0.5, 0.4201], ["N", 0.6667, 0.8333, 0.4201], ["N", 0.5, 0.0, 0.4201], ["N", 0.6667, 0.3333, 0.4201], ["N", 0.8333, 0.6667, 0.4201], ["N", 0.8333, 0.1667, 0.4201], ["Ga", 0.0, 0.5, 0.3782], ["Ga", 0.1667, 0.8333, 0.3782], ["Ga", 0.0, 0.0, 0.3782], ["Ga", 0.1667, 0.3333, 0.3782], ["Ga", 0.3333, 0.6667, 0.3782], ["Ga", 0.3333, 0.1667, 0.3782], ["Ga", 0.5, 0.5, 0.3782], ["Ga", 0.6667, 0.8333, 0.3782], ["Ga", 0.5, 0.0, 0.3782], ["Ga", 0.6667, 0.3333, 0.3782], ["Ga", 0.8333, 0.6667, 0.3782], ["Ga", 0.8333, 0.1667, 0.3782], ["N", 0.1667, 0.6667, 0.3645], ["N", 0.3333, 1.0, 0.3645], ["N", 0.1667, 0.1667, 0.3645], ["N", 0.3333, 0.5, 0.3645], ["N", 0.5, 0.8333, 0.3645], ["N", 0.5, 0.3333, 0.3645], ["N", 0.6667, 0.6667, 0.3645], ["N", 0.8333, 1.0, 0.3645], ["N", 0.6667, 0.1667, 0.3645], ["N", 0.8333, 0.5, 0.3645], ["N", 0.0, 0.8333, 0.3645], ["N", 1.0, 0.3333, 0.3645], ["H", 0.3333, 1.0, 0.3427], ["H", 0.1667, 0.1667, 0.3427], ["H", 0.3333, 0.5, 0.3427], ["H", 0.5, 0.8333, 0.3427], ["H", 0.6667, 0.6667, 0.3427], ["H", 0.6667, 0.1667, 0.3427], ["H", 0.8333, 0.5, 0.3427], ["H", 0.0, 0.8333, 0.3427], ["H", 1.0, 0.3333, 0.3427], ["Ga", 0.0093, 0.4975, 0.9999], ["Ga", 0.1666, 0.8322, 0.0005], ["Ga", 0.0098, 0.0016, 0.002], ["Ga", 0.1771, 0.3299, 0.0027], ["Ga", 0.337, 0.6589, 0.0027], ["Ga", 0.3445, 0.1729, 0.9983], ["Ga", 0.4996, 0.4963, 0.9999], ["Ga", 0.6697, 0.8326, 0.0058], ["Ga", 0.4967, 0.9956, 0.9972], ["Ga", 0.6755, 0.3335, 0.9993], ["Ga", 0.837, 0.6699, 0.9994], ["Ga", 0.8332, 0.1722, 0.0018], ["N", 0.1716, 0.6668, 0.0134], ["N", 0.3343, 0.9994, 0.0123], ["N", 0.1738, 0.1607, 0.0157], ["N", 0.3397, 0.4954, 0.0166], ["N", 0.5026, 0.8324, 0.0136], ["N", 0.5081, 0.3364, 0.0144], ["N", 0.6673, 0.6645, 0.0135], ["N", 0.8382, 0.0028, 0.0117], ["N", 0.6597, 0.1601, 0.0141], ["N", 0.8443, 0.5044, 0.0123], ["N", 0.0005, 0.833, 0.0153], ["N", 0.0088, 0.3325, 0.0146], ["Ga", 0.1665, 0.6667, 0.0555], ["Ga", 0.3336, 0.0009, 0.0545], ["Ga", 0.1687, 0.1659, 0.0565], ["Ga", 0.3346, 0.4989, 0.057], ["Ga", 0.4991, 0.8342, 0.0561], ["Ga", 0.5004, 0.3333, 0.0554], ["Ga", 0.6663, 0.6641, 0.056], ["Ga", 0.8355, 0.0019, 0.0561], ["Ga", 0.664, 0.1657, 0.0554], ["Ga", 0.8347, 0.5004, 0.0549], ["Ga", 0.0003, 0.8331, 0.0562], ["Ga", 0.002, 0.3342, 0.056], ["N", 0.0, 0.5, 0.0693], ["N", 0.1667, 0.8333, 0.0693], ["N", 0.0, 0.0, 0.0693], ["N", 0.1667, 0.3333, 0.0693], ["N", 0.3333, 0.6667, 0.0693], ["N", 0.3333, 0.1667, 0.0693], ["N", 0.5, 0.5, 0.0693], ["N", 0.6667, 0.8333, 0.0693], ["N", 0.5, 0.0, 0.0693], ["N", 0.6667, 0.3333, 0.0693], ["N", 0.8333, 0.6667, 0.0693], ["N", 0.8333, 0.1667, 0.0693], ["Ga", 0.0, 0.5, 0.1112], ["Ga", 0.1667, 0.8333, 0.1112], ["Ga", 0.0, 0.0, 0.1112], ["Ga", 0.1667, 0.3333, 0.1112], ["Ga", 0.3333, 0.6667, 0.1112], ["Ga", 0.3333, 0.1667, 0.1112], ["Ga", 0.5, 0.5, 0.1112], ["Ga", 0.6667, 0.8333, 0.1112], ["Ga", 0.5, 0.0, 0.1112], ["Ga", 0.6667, 0.3333, 0.1112], ["Ga", 0.8333, 0.6667, 0.1112], ["Ga", 0.8333, 0.1667, 0.1112], ["N", 0.1667, 0.6667, 0.1249], ["N", 0.3333, 1.0, 0.1249], ["N", 0.1667, 0.1667, 0.1249], ["N", 0.3333, 0.5, 0.1249], ["N", 0.5, 0.8333, 0.1249], ["N", 0.5, 0.3333, 0.1249], ["N", 0.6667, 0.6667, 0.1249], ["N", 0.8333, 1.0, 0.1249], ["N", 0.6667, 0.1667, 0.1249], ["N", 0.8333, 0.5, 0.1249], ["N", 0.0, 0.8333, 0.1249], ["N", 1.0, 0.3333, 0.1249], ["Ga", 0.1667, 0.6667, 0.1668], ["Ga", 0.3333, 1.0, 0.1668], ["Ga", 0.1667, 0.1667, 0.1668], ["Ga", 0.3333, 0.5, 0.1668], ["Ga", 0.5, 0.8333, 0.1668], ["Ga", 0.5, 0.3333, 0.1668], ["Ga", 0.6667, 0.6667, 0.1668], ["Ga", 0.8333, 1.0, 0.1668], ["Ga", 0.6667, 0.1667, 0.1668], ["Ga", 0.8333, 0.5, 0.1668], ["Ga", 0.0, 0.8333, 0.1668], ["Ga", 1.0, 0.3333, 0.1668], ["N", 0.0, 0.5, 0.1805], ["N", 0.1667, 0.8333, 0.1805], ["N", 0.0, 0.0, 0.1805], ["N", 0.1667, 0.3333, 0.1805], ["N", 0.3333, 0.6667, 0.1805], ["N", 0.3333, 0.1667, 0.1805], ["N", 0.5, 0.5, 0.1805], ["N", 0.6667, 0.8333, 0.1805], ["N", 0.5, 0.0, 0.1805], ["N", 0.6667, 0.3333, 0.1805], ["N", 0.8333, 0.6667, 0.1805], ["N", 0.8333, 0.1667, 0.1805], ["Ga", 0.0, 0.5, 0.2224], ["Ga", 0.1667, 0.8333, 0.2224], ["Ga", 0.0, 0.0, 0.2224], ["Ga", 0.1667, 0.3333, 0.2224], ["Ga", 0.3333, 0.6667, 0.2224], ["Ga", 0.3333, 0.1667, 0.2224], ["Ga", 0.5, 0.5, 0.2224], ["Ga", 0.6667, 0.8333, 0.2224], ["Ga", 0.5, 0.0, 0.2224], ["Ga", 0.6667, 0.3333, 0.2224], ["Ga", 0.8333, 0.6667, 0.2224], ["Ga", 0.8333, 0.1667, 0.2224], ["N", 0.1667, 0.6667, 0.2361], ["N", 0.3333, 1.0, 0.2361], ["N", 0.1667, 0.1667, 0.2361], ["N", 0.3333, 0.5, 0.2361], ["N", 0.5, 0.8333, 0.2361], ["N", 0.5, 0.3333, 0.2361], ["N", 0.6667, 0.6667, 0.2361], ["N", 0.8333, 1.0, 0.2361], ["N", 0.6667, 0.1667, 0.2361], ["N", 0.8333, 0.5, 0.2361], ["N", 0.0, 0.8333, 0.2361], ["N", 1.0, 0.3333, 0.2361], ["H", 0.3333, 1.0, 0.2579], ["H", 0.1667, 0.1667, 0.2579], ["H", 0.3333, 0.5, 0.2579], ["H", 0.5, 0.8333, 0.2579], ["H", 0.6667, 0.6667, 0.2579], ["H", 0.6667, 0.1667, 0.2579], ["H", 0.8333, 0.5, 0.2579], ["H", 0.0, 0.8333, 0.2579], ["H", 1.0, 0.3333, 0.2579], ["Si", 0.7591, 0.0919, 0.672], ["O", 0.478, 0.4946, 0.8279], ["O", 0.4427, 0.0063, 0.8502], ["O", 0.7657, 0.0334, 0.7852], ["Si", 0.1724, 0.1618, 0.6527], ["O", 0.1783, 0.3564, 0.8582], ["O", 0.5411, 0.2336, 0.7548], ["O", 0.8218, 0.2529, 0.9686], ["O", 0.6335, 0.4702, 0.8607], ["O", 0.4872, 0.2452, 0.8301], ["O", 0.6706, 0.7177, 0.6843], ["Sc", 0.9651, 0.6402, 0.6628], ["O", 0.2912, 0.0283, 0.8049], ["O", 0.1995, 0.1951, 0.9141], ["Si", 0.4413, 0.8525, 0.9326], ["O", 0.4663, 0.9245, 0.9009], ["Sc", 0.1843, 0.806, 0.7266], ["O", 0.7362, 0.4744, 0.6901], ["Si", 0.1889, 0.4937, 0.7284], ["O", 0.55, 0.7935, 0.9362], ["O", 0.8517, 0.7012, 0.641], ["O", 0.7961, 0.2904, 0.794], ["O", 0.7905, 0.0971, 0.8874], ["Sc", 0.7113, 0.3719, 0.7701], ["O", 0.2124, 0.7777, 0.8128], ["Si", 0.535, 0.3535, 0.9489], ["O", 0.4393, 0.7357, 0.6654], ["O", 0.1456, 0.8048, 0.6379], ["O", 0.6803, 0.4768, 0.8025], ["O", 0.4411, 0.9475, 0.6358], ["Si", 0.434, 0.1638, 0.7283], ["O", 0.4635, 0.3928, 0.6825], ["Si", 0.158, 0.8745, 0.7968], ["O", 0.9821, 0.6399, 0.7082], ["Si", 0.826, 0.2593, 0.8853], ["Si", 0.8313, 0.5247, 0.7192], ["O", 0.0714, 0.8772, 0.6829], ["O", 0.8034, 0.2372, 0.6888], ["O", 0.7441, 0.1043, 0.8352], ["Si", 0.7188, 0.1299, 0.8019], ["O", 0.7292, 0.7255, 0.8941], ["O", 0.5268, 0.2115, 0.6981], ["O", 0.3056, 0.4568, 0.7161], ["Si", 0.0002, 0.8415, 0.9493], ["O", 0.2888, 0.3655, 0.7908], ["O", 0.533, 0.6065, 0.7757], ["Si", 0.5718, 0.4123, 0.8277], ["O", 0.8967, 0.3402, 0.9147], ["O", 0.6028, 0.869, 0.861], ["O", 0.9879, 0.8239, 0.9152], ["Si", 0.2073, 0.9226, 0.6629], ["O", 0.0214, 0.0397, 0.6397], ["Sc", 0.8577, 0.8651, 0.6692], ["O", 0.3275, 0.593, 0.9669], ["O", 0.9286, 0.3337, 0.8594], ["Si", 0.9423, 0.3136, 0.945], ["O", 0.8504, 0.0255, 0.6832], ["Si", 0.4089, 0.5246, 0.7976], ["Si", 0.2186, 0.5696, 0.942], ["Si", 0.1245, 0.3029, 0.7818], ["O", 0.1111, 0.819, 0.7654], ["O", 0.2203, 0.2929, 0.9674], ["O", 0.6813, 0.3845, 0.9621], ["O", 0.4083, 0.2074, 0.9605], ["Si", 0.7645, 0.009, 0.8577], ["O", 0.3542, 0.6282, 0.8094], ["Si", 0.2543, 0.6725, 0.8267], ["O", 0.0533, 0.0117, 0.9594], ["O", 0.3112, 0.8827, 0.6815], ["O", 0.989, 0.5078, 0.6414], ["O", 0.9855, 0.1938, 0.9433], ["Si", 0.6788, 0.418, 0.8898], ["O", 0.1101, 0.8048, 0.9631], ["Si", 0.3246, 0.3319, 0.7027], ["O", 0.2707, 0.0836, 0.6494], ["Si", 0.8916, 0.2876, 0.7175], ["O", 0.8623, 0.1558, 0.7373], ["O", 0.55, 0.0688, 0.8004], ["O", 0.5962, 0.9923, 0.6819], ["O", 0.2338, 0.6548, 0.73], ["O", 0.8315, 0.888, 0.7551], ["O", 0.3363, 0.9996, 0.7318], ["Sc", 0.7355, 0.6993, 0.773], ["O", 0.1835, 0.218, 0.6848], ["Sc", 0.5767, 0.6425, 0.9257], ["O", 0.1109, 0.5365, 0.8343], ["O", 0.8361, 0.3874, 0.7336], ["Sc", 0.2753, 0.3775, 0.8927], ["O", 0.0247, 0.8791, 0.8126], ["O", 0.6861, 0.8377, 0.6387], ["O", 0.7463, 0.7397, 0.8223], ["Si", 0.8738, 0.7183, 0.8925], ["O", 0.5191, 0.4917, 0.9592], ["O", 0.8438, 0.7467, 0.9632], ["Si", 0.9014, 0.8411, 0.8351], ["O", 0.4618, 0.5647, 0.8908], ["O", 0.2753, 0.7262, 0.9302], ["Sc", 0.591, 0.6607, 0.8582], ["Si", 0.8754, 0.0493, 0.7599], ["O", 0.0387, 0.2928, 0.8109], ["O", 0.6103, 0.3275, 0.6441], ["Si", 0.4588, 0.889, 0.8673], ["Si", 0.0657, 0.3764, 0.8405], ["O", 0.9371, 0.7643, 0.8611], ["O", 0.6911, 0.2822, 0.8831], ["O", 0.3412, 0.2433, 0.7282], ["O", 0.0411, 0.1436, 0.77], ["O", 0.196, 0.4571, 0.9186], ["Si", 0.5828, 0.3477, 0.6772], ["O", 0.3379, 0.7369, 0.8571], ["O", 0.5564, 0.3829, 0.9139], ["O", 0.1352, 0.4225, 0.7605], ["O", 0.8812, 0.9656, 0.851], ["O", 0.7767, 0.1331, 0.6388], ["Si", 0.5687, 0.7035, 0.6585], ["Si", 0.4521, 0.8894, 0.6664], ["O", 0.4659, 0.9548, 0.9592], ["O", 0.0506, 0.3959, 0.7092], ["O", 0.0555, 0.4779, 0.9588], ["O", 0.2443, 0.2975, 0.6323], ["Si", 0.1251, 0.1788, 0.9438], ["Si", 0.44, 0.0847, 0.8202], ["O", 0.8243, 0.555, 0.8999], ["O", 0.4978, 0.5667, 0.6386], ["O", 0.7712, 0.5664, 0.7472]]}, "structure_after_r2scan": {"lattice_angstrom": [[9.567, 5.524, 0.0], [-9.567, 5.524, 0.0], [0.0, 0.0, 46.713]], "sites_fractional": [["Ga", 0.9949, 0.4971, 0.6029], ["Ga", 0.1646, 0.8315, 0.5981], ["Ga", 0.9983, 0.0019, 0.5996], ["Ga", 0.1666, 0.33, 0.5992], ["Ga", 0.3337, 0.666, 0.5956], ["Ga", 0.328, 0.1615, 0.6002], ["Ga", 0.4975, 0.5073, 0.6026], ["Ga", 0.6702, 0.8344, 0.5992], ["Ga", 0.4995, 0.0013, 0.5994], ["Ga", 0.6601, 0.3347, 0.6058], ["Ga", 0.8323, 0.6695, 0.6022], ["Ga", 0.8268, 0.1642, 0.6018], ["N", 0.165, 0.6636, 0.5866], ["N", 0.331, 0.9999, 0.5859], ["N", 0.1658, 0.1628, 0.5852], ["N", 0.33, 0.4989, 0.5858], ["N", 0.5008, 0.8334, 0.5865], ["N", 0.4936, 0.3347, 0.5897], ["N", 0.6667, 0.6658, 0.5864], ["N", 0.8333, 0.0027, 0.5862], ["N", 0.6629, 0.1721, 0.5876], ["N", 0.8268, 0.498, 0.5886], ["N", 0.9984, 0.8348, 0.5864], ["N", 0.9977, 0.3312, 0.5884], ["Ga", 0.1651, 0.6654, 0.5447], ["Ga", 0.333, 0.0006, 0.5446], ["Ga", 0.1667, 0.1656, 0.5444], ["Ga", 0.3334, 0.4989, 0.5444], ["Ga", 0.5012, 0.8343, 0.5445], ["Ga", 0.5, 0.334, 0.5466], ["Ga", 0.6673, 0.6661, 0.5454], ["Ga", 0.8339, 0.0011, 0.545], ["Ga", 0.6668, 0.1691, 0.5459], ["Ga", 0.8312, 0.4993, 0.5467], ["Ga", 0.9985, 0.8333, 0.5451], ["Ga", 0.9991, 0.3331, 0.5461], ["N", 0.0, 0.5, 0.5313], ["N", 0.1667, 0.8333, 0.5313], ["N", 0.0, 0.0, 0.5313], ["N", 0.1667, 0.3333, 0.5313], ["N", 0.3333, 0.6667, 0.5313], ["N", 0.3333, 0.1667, 0.5313], ["N", 0.5, 0.5, 0.5313], ["N", 0.6667, 0.8333, 0.5313], ["N", 0.5, 0.0, 0.5313], ["N", 0.6667, 0.3333, 0.5313], ["N", 0.8333, 0.6667, 0.5313], ["N", 0.8333, 0.1667, 0.5313], ["Ga", 0.0, 0.5, 0.4894], ["Ga", 0.1667, 0.8333, 0.4894], ["Ga", 0.0, 0.0, 0.4894], ["Ga", 0.1667, 0.3333, 0.4894], ["Ga", 0.3333, 0.6667, 0.4894], ["Ga", 0.3333, 0.1667, 0.4894], ["Ga", 0.5, 0.5, 0.4894], ["Ga", 0.6667, 0.8333, 0.4894], ["Ga", 0.5, 0.0, 0.4894], ["Ga", 0.6667, 0.3333, 0.4894], ["Ga", 0.8333, 0.6667, 0.4894], ["Ga", 0.8333, 0.1667, 0.4894], ["N", 0.1667, 0.6667, 0.4757], ["N", 0.3333, 1.0, 0.4757], ["N", 0.1667, 0.1667, 0.4757], ["N", 0.3333, 0.5, 0.4757], ["N", 0.5, 0.8333, 0.4757], ["N", 0.5, 0.3333, 0.4757], ["N", 0.6667, 0.6667, 0.4757], ["N", 0.8333, 1.0, 0.4757], ["N", 0.6667, 0.1667, 0.4757], ["N", 0.8333, 0.5, 0.4757], ["N", 0.0, 0.8333, 0.4757], ["N", 1.0, 0.3333, 0.4757], ["Ga", 0.1667, 0.6667, 0.4338], ["Ga", 0.3333, 1.0, 0.4338], ["Ga", 0.1667, 0.1667, 0.4338], ["Ga", 0.3333, 0.5, 0.4338], ["Ga", 0.5, 0.8333, 0.4338], ["Ga", 0.5, 0.3333, 0.4338], ["Ga", 0.6667, 0.6667, 0.4338], ["Ga", 0.8333, 1.0, 0.4338], ["Ga", 0.6667, 0.1667, 0.4338], ["Ga", 0.8333, 0.5, 0.4338], ["Ga", 0.0, 0.8333, 0.4338], ["Ga", 1.0, 0.3333, 0.4338], ["N", 0.0, 0.5, 0.4201], ["N", 0.1667, 0.8333, 0.4201], ["N", 0.0, 0.0, 0.4201], ["N", 0.1667, 0.3333, 0.4201], ["N", 0.3333, 0.6667, 0.4201], ["N", 0.3333, 0.1667, 0.4201], ["N", 0.5, 0.5, 0.4201], ["N", 0.6667, 0.8333, 0.4201], ["N", 0.5, 0.0, 0.4201], ["N", 0.6667, 0.3333, 0.4201], ["N", 0.8333, 0.6667, 0.4201], ["N", 0.8333, 0.1667, 0.4201], ["Ga", 0.0, 0.5, 0.3782], ["Ga", 0.1667, 0.8333, 0.3782], ["Ga", 0.0, 0.0, 0.3782], ["Ga", 0.1667, 0.3333, 0.3782], ["Ga", 0.3333, 0.6667, 0.3782], ["Ga", 0.3333, 0.1667, 0.3782], ["Ga", 0.5, 0.5, 0.3782], ["Ga", 0.6667, 0.8333, 0.3782], ["Ga", 0.5, 0.0, 0.3782], ["Ga", 0.6667, 0.3333, 0.3782], ["Ga", 0.8333, 0.6667, 0.3782], ["Ga", 0.8333, 0.1667, 0.3782], ["N", 0.1667, 0.6667, 0.3645], ["N", 0.3333, 1.0, 0.3645], ["N", 0.1667, 0.1667, 0.3645], ["N", 0.3333, 0.5, 0.3645], ["N", 0.5, 0.8333, 0.3645], ["N", 0.5, 0.3333, 0.3645], ["N", 0.6667, 0.6667, 0.3645], ["N", 0.8333, 1.0, 0.3645], ["N", 0.6667, 0.1667, 0.3645], ["N", 0.8333, 0.5, 0.3645], ["N", 0.0, 0.8333, 0.3645], ["N", 1.0, 0.3333, 0.3645], ["H", 0.3333, 1.0, 0.3427], ["H", 0.1667, 0.1667, 0.3427], ["H", 0.3333, 0.5, 0.3427], ["H", 0.5, 0.8333, 0.3427], ["H", 0.6667, 0.6667, 0.3427], ["H", 0.6667, 0.1667, 0.3427], ["H", 0.8333, 0.5, 0.3427], ["H", 0.0, 0.8333, 0.3427], ["H", 1.0, 0.3333, 0.3427], ["Ga", 0.0084, 0.4983, 0.9992], ["Ga", 0.1664, 0.834, 0.0], ["Ga", 0.0097, 0.0042, 0.0014], ["Ga", 0.1766, 0.3317, 0.0021], ["Ga", 0.3358, 0.6586, 0.0017], ["Ga", 0.3449, 0.1734, 0.9978], ["Ga", 0.5002, 0.4966, 0.999], ["Ga", 0.6688, 0.8333, 0.0046], ["Ga", 0.4965, 0.9964, 0.9971], ["Ga", 0.675, 0.3339, 0.9987], ["Ga", 0.8368, 0.6718, 0.9989], ["Ga", 0.8329, 0.1737, 0.0018], ["N", 0.1709, 0.6678, 0.013], ["N", 0.3343, 0.0007, 0.0123], ["N", 0.1748, 0.1629, 0.0151], ["N", 0.3404, 0.4964, 0.016], ["N", 0.5015, 0.8322, 0.0131], ["N", 0.5081, 0.3372, 0.0141], ["N", 0.667, 0.6654, 0.0131], ["N", 0.8377, 0.0039, 0.0116], ["N", 0.6593, 0.161, 0.0141], ["N", 0.8436, 0.5055, 0.0119], ["N", 0.0001, 0.8351, 0.015], ["N", 0.0087, 0.3345, 0.0146], ["Ga", 0.1664, 0.6668, 0.0552], ["Ga", 0.3335, 0.0011, 0.0545], ["Ga", 0.1689, 0.1663, 0.0561], ["Ga", 0.3347, 0.4991, 0.0566], ["Ga", 0.4989, 0.8341, 0.0558], ["Ga", 0.5004, 0.3335, 0.0551], ["Ga", 0.666, 0.6643, 0.0557], ["Ga", 0.8352, 0.0017, 0.0559], ["Ga", 0.6637, 0.1659, 0.0554], ["Ga", 0.8346, 0.5006, 0.0546], ["Ga", 0.0002, 0.8333, 0.056], ["Ga", 0.0021, 0.3346, 0.056], ["N", 0.0, 0.5, 0.0693], ["N", 0.1667, 0.8333, 0.0693], ["N", 0.0, 0.0, 0.0693], ["N", 0.1667, 0.3333, 0.0693], ["N", 0.3333, 0.6667, 0.0693], ["N", 0.3333, 0.1667, 0.0693], ["N", 0.5, 0.5, 0.0693], ["N", 0.6667, 0.8333, 0.0693], ["N", 0.5, 0.0, 0.0693], ["N", 0.6667, 0.3333, 0.0693], ["N", 0.8333, 0.6667, 0.0693], ["N", 0.8333, 0.1667, 0.0693], ["Ga", 0.0, 0.5, 0.1112], ["Ga", 0.1667, 0.8333, 0.1112], ["Ga", 0.0, 0.0, 0.1112], ["Ga", 0.1667, 0.3333, 0.1112], ["Ga", 0.3333, 0.6667, 0.1112], ["Ga", 0.3333, 0.1667, 0.1112], ["Ga", 0.5, 0.5, 0.1112], ["Ga", 0.6667, 0.8333, 0.1112], ["Ga", 0.5, 0.0, 0.1112], ["Ga", 0.6667, 0.3333, 0.1112], ["Ga", 0.8333, 0.6667, 0.1112], ["Ga", 0.8333, 0.1667, 0.1112], ["N", 0.1667, 0.6667, 0.1249], ["N", 0.3333, 1.0, 0.1249], ["N", 0.1667, 0.1667, 0.1249], ["N", 0.3333, 0.5, 0.1249], ["N", 0.5, 0.8333, 0.1249], ["N", 0.5, 0.3333, 0.1249], ["N", 0.6667, 0.6667, 0.1249], ["N", 0.8333, 1.0, 0.1249], ["N", 0.6667, 0.1667, 0.1249], ["N", 0.8333, 0.5, 0.1249], ["N", 0.0, 0.8333, 0.1249], ["N", 1.0, 0.3333, 0.1249], ["Ga", 0.1667, 0.6667, 0.1668], ["Ga", 0.3333, 1.0, 0.1668], ["Ga", 0.1667, 0.1667, 0.1668], ["Ga", 0.3333, 0.5, 0.1668], ["Ga", 0.5, 0.8333, 0.1668], ["Ga", 0.5, 0.3333, 0.1668], ["Ga", 0.6667, 0.6667, 0.1668], ["Ga", 0.8333, 1.0, 0.1668], ["Ga", 0.6667, 0.1667, 0.1668], ["Ga", 0.8333, 0.5, 0.1668], ["Ga", 0.0, 0.8333, 0.1668], ["Ga", 1.0, 0.3333, 0.1668], ["N", 0.0, 0.5, 0.1805], ["N", 0.1667, 0.8333, 0.1805], ["N", 0.0, 0.0, 0.1805], ["N", 0.1667, 0.3333, 0.1805], ["N", 0.3333, 0.6667, 0.1805], ["N", 0.3333, 0.1667, 0.1805], ["N", 0.5, 0.5, 0.1805], ["N", 0.6667, 0.8333, 0.1805], ["N", 0.5, 0.0, 0.1805], ["N", 0.6667, 0.3333, 0.1805], ["N", 0.8333, 0.6667, 0.1805], ["N", 0.8333, 0.1667, 0.1805], ["Ga", 0.0, 0.5, 0.2224], ["Ga", 0.1667, 0.8333, 0.2224], ["Ga", 0.0, 0.0, 0.2224], ["Ga", 0.1667, 0.3333, 0.2224], ["Ga", 0.3333, 0.6667, 0.2224], ["Ga", 0.3333, 0.1667, 0.2224], ["Ga", 0.5, 0.5, 0.2224], ["Ga", 0.6667, 0.8333, 0.2224], ["Ga", 0.5, 0.0, 0.2224], ["Ga", 0.6667, 0.3333, 0.2224], ["Ga", 0.8333, 0.6667, 0.2224], ["Ga", 0.8333, 0.1667, 0.2224], ["N", 0.1667, 0.6667, 0.2361], ["N", 0.3333, 1.0, 0.2361], ["N", 0.1667, 0.1667, 0.2361], ["N", 0.3333, 0.5, 0.2361], ["N", 0.5, 0.8333, 0.2361], ["N", 0.5, 0.3333, 0.2361], ["N", 0.6667, 0.6667, 0.2361], ["N", 0.8333, 1.0, 0.2361], ["N", 0.6667, 0.1667, 0.2361], ["N", 0.8333, 0.5, 0.2361], ["N", 0.0, 0.8333, 0.2361], ["N", 1.0, 0.3333, 0.2361], ["H", 0.3333, 1.0, 0.2579], ["H", 0.1667, 0.1667, 0.2579], ["H", 0.3333, 0.5, 0.2579], ["H", 0.5, 0.8333, 0.2579], ["H", 0.6667, 0.6667, 0.2579], ["H", 0.6667, 0.1667, 0.2579], ["H", 0.8333, 0.5, 0.2579], ["H", 0.0, 0.8333, 0.2579], ["H", 1.0, 0.3333, 0.2579], ["Si", 0.7628, 0.1015, 0.672], ["O", 0.483, 0.5052, 0.8267], ["O", 0.4496, 0.0173, 0.8505], ["O", 0.7715, 0.0433, 0.7847], ["Si", 0.161, 0.1671, 0.6526], ["O", 0.2082, 0.3762, 0.8553], ["O", 0.5558, 0.2469, 0.7548], ["O", 0.8209, 0.2521, 0.9687], ["O", 0.6348, 0.4803, 0.86], ["O", 0.4974, 0.257, 0.8278], ["O", 0.6619, 0.7239, 0.6835], ["Sc", 0.9734, 0.6522, 0.6621], ["O", 0.2944, 0.0341, 0.8059], ["O", 0.1959, 0.1992, 0.9133], ["Si", 0.4419, 0.8576, 0.9329], ["O", 0.4694, 0.9285, 0.9011], ["Sc", 0.1988, 0.816, 0.7274], ["O", 0.7415, 0.4858, 0.6906], ["Si", 0.194, 0.4986, 0.7273], ["O", 0.55, 0.7986, 0.9381], ["O", 0.8536, 0.7066, 0.6407], ["O", 0.7985, 0.2975, 0.7946], ["O", 0.7815, 0.0988, 0.8877], ["Sc", 0.7248, 0.3876, 0.7702], ["O", 0.208, 0.7805, 0.8136], ["Si", 0.5327, 0.3525, 0.9477], ["O", 0.4362, 0.7521, 0.6622], ["O", 0.1519, 0.8137, 0.6371], ["O", 0.6887, 0.4946, 0.8017], ["O", 0.4529, 0.9791, 0.6362], ["Si", 0.4474, 0.1728, 0.7288], ["O", 0.4652, 0.3948, 0.6815], ["Si", 0.1603, 0.8817, 0.7974], ["O", 0.9917, 0.6553, 0.7076], ["Si", 0.8284, 0.2639, 0.8848], ["Si", 0.8413, 0.5392, 0.719], ["O", 0.0728, 0.8937, 0.6803], ["O", 0.8076, 0.2476, 0.6885], ["O", 0.7495, 0.1131, 0.8351], ["Si", 0.7216, 0.1363, 0.8017], ["O", 0.7312, 0.736, 0.8937], ["O", 0.5357, 0.2196, 0.698], ["O", 0.3076, 0.4565, 0.7156], ["Si", 0.999, 0.847, 0.9489], ["O", 0.2963, 0.3788, 0.7888], ["O", 0.5374, 0.6224, 0.7752], ["Si", 0.5781, 0.4246, 0.8265], ["O", 0.8793, 0.3428, 0.9152], ["O", 0.604, 0.8751, 0.8603], ["O", 0.989, 0.8314, 0.9148], ["Si", 0.209, 0.936, 0.6612], ["O", 0.0133, 0.0405, 0.6393], ["Sc", 0.8529, 0.8695, 0.6687], ["O", 0.3194, 0.5884, 0.9661], ["O", 0.953, 0.3259, 0.8627], ["Si", 0.9362, 0.3158, 0.944], ["O", 0.8537, 0.0343, 0.683], ["Si", 0.4132, 0.5373, 0.7969], ["Si", 0.2137, 0.5722, 0.941], ["Si", 0.1305, 0.3134, 0.781], ["O", 0.1211, 0.8297, 0.7654], ["O", 0.2078, 0.2962, 0.966], ["O", 0.6768, 0.3793, 0.9614], ["O", 0.4012, 0.2102, 0.9596], ["Si", 0.7658, 0.0158, 0.8577], ["O", 0.3531, 0.6359, 0.8091], ["Si", 0.2535, 0.6781, 0.8275], ["O", 0.0455, 0.0153, 0.9586], ["O", 0.3141, 0.9016, 0.6806], ["O", 0.9904, 0.5172, 0.6406], ["O", 0.9783, 0.1966, 0.9396], ["Si", 0.6809, 0.424, 0.8884], ["O", 0.1127, 0.8156, 0.9626], ["Si", 0.3289, 0.3321, 0.7026], ["O", 0.2661, 0.0945, 0.6448], ["Si", 0.8975, 0.2983, 0.717], ["O", 0.8669, 0.1659, 0.7368], ["O", 0.552, 0.0705, 0.8001], ["O", 0.6002, 0.0005, 0.6822], ["O", 0.2435, 0.6613, 0.728], ["O", 0.8381, 0.8984, 0.7545], ["O", 0.3544, 0.0076, 0.7323], ["Sc", 0.7397, 0.71, 0.7726], ["O", 0.188, 0.2122, 0.6857], ["Sc", 0.5825, 0.6519, 0.926], ["O", 0.1116, 0.5407, 0.8357], ["O", 0.8469, 0.402, 0.7332], ["Sc", 0.277, 0.3851, 0.8927], ["O", 0.0231, 0.8845, 0.812], ["O", 0.6865, 0.8441, 0.638], ["O", 0.7458, 0.7502, 0.8235], ["Si", 0.8739, 0.726, 0.8922], ["O", 0.5201, 0.4928, 0.958], ["O", 0.8426, 0.7473, 0.9624], ["Si", 0.9032, 0.8501, 0.8354], ["O", 0.4652, 0.5699, 0.8921], ["O", 0.2757, 0.7317, 0.9304], ["Sc", 0.59, 0.6666, 0.8578], ["Si", 0.8814, 0.06, 0.7594], ["O", 0.0473, 0.3038, 0.8104], ["O", 0.6193, 0.3389, 0.6442], ["Si", 0.4623, 0.8971, 0.8673], ["Si", 0.0809, 0.3836, 0.8406], ["O", 0.9391, 0.7711, 0.8609], ["O", 0.7039, 0.2985, 0.8777], ["O", 0.3508, 0.2478, 0.7283], ["O", 0.0474, 0.1545, 0.7691], ["O", 0.1866, 0.4635, 0.9164], ["Si", 0.5904, 0.3564, 0.6774], ["O", 0.3405, 0.7453, 0.8573], ["O", 0.5566, 0.3751, 0.9126], ["O", 0.1361, 0.4304, 0.7595], ["O", 0.8865, 0.9769, 0.8513], ["O", 0.7811, 0.1418, 0.6387], ["Si", 0.5629, 0.713, 0.6576], ["Si", 0.4558, 0.9082, 0.6659], ["O", 0.4645, 0.9622, 0.959], ["O", 0.0563, 0.4037, 0.7078], ["O", 0.0501, 0.4805, 0.9579], ["O", 0.2153, 0.3088, 0.6351], ["Si", 0.1168, 0.1814, 0.9424], ["Si", 0.4464, 0.0931, 0.82], ["O", 0.8219, 0.5625, 0.8997], ["O", 0.4883, 0.5774, 0.6371], ["O", 0.7807, 0.5812, 0.7467]]}, "definitions": "The barrier for holes is the channel's valence edge less the insulator's, and that for electrons is the insulator's conduction edge less the channel's. By our own rule, the glass's valence edge passes over one filled level for every 20 anions, which in oxides usually puts it 0.2 to 0.7 eV under the highest, and with nitrogen can put it further. Its conduction edge passes over up to as many empty levels that are spread over fewer than ten atoms.", "run_times": ["r²SCAN and HSE06 on the channel's crystal (4 atoms): 11 s on 16 vCPUs (Intel Xeon).", "melt, quench and vibrations of the glass with PET-MAD, 6 runs (116 atoms): 1,742 to 3,213 s each on 4 vCPUs (AMD EPYC, Intel Xeon).", "r²SCAN relaxation of the glass in the DFT code, 6 runs (116 atoms): 104 to 599 s each on 16 vCPUs (AMD EPYC, Intel Xeon).", "levels of the glass in the DFT code, once with HSE06 and twice with dielectric-dependent PBE0, 6 runs (116 atoms): 260 to 508 s each on 16 vCPUs (AMD EPYC, Intel Xeon).", "melt and quench of the insulator on the channel with PET-MAD, 10 runs (293 atoms): 1,412 to 2,044 s each on 16 vCPUs (AMD EPYC).", "r²SCAN relaxation of the stack in the DFT code, 10 runs (383 atoms): 265 to 794 s each on 16 vCPUs (AMD EPYC, Intel Xeon)."]}